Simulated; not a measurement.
{"formula": "SrPu4O12", "space_group": "C2/m", "property": "relaxed structure and formation energy", "method": {"name": "r²SCAN", "program": "dft", "known_error": "On compounds of Pa to Cm in our tests, with or without rVV10, it missed over 50 measured formation enthalpies by 0.07 to 0.08 eV per atom and 147 volumes by 2.2% on average."}, "notes": ["A learned potential took the relaxation's first steps, and DFT finished it. No distortion of lower symmetry was looked for, except any that an order of spins or orbitals brings, so the crystal may be unstable against one.", "The values with spin–orbit coupling rest on a further run, with no atom moved and the spins started along c. All the others leave it out. With Pa to Cm we haven't tested the coupling's effect on the formation energy against measurement, and it can differ much between functionals and between programs.", "The hull is built from a list of measured and predicted phases of these elements, in the same method. Most of those were relaxed by a learned potential and then loosely by DFT, which in a few left the potential's cell as it was.", "In our tests the cohesive energies of Th to Cm missed by up to 1 eV per atom.", "The density takes Pu's mass number as 244.", "A label such as Pu1 counts that element's sites, in the structure's order.", "Our list of phases has no other structure of this formula, so none was compared.", "A partly filled 5f shell has several states in r²SCAN, and a calculation can end in one that is up to 0.1 eV per atom above the lowest, with another gap and another ranking of the magnetic orders. An order of the 5f electrons can distort a crystal far more here than it really does: in our tests it strained a cubic one by 3.5%.", "The moments on plutonium are the spins alone, without the orbital moment, which opposes the spin and is usually as large or larger. The real moments on plutonium, and their order, may be quite different, or they may vanish.", "Plutonium has no stable isotope, so this crystal is radioactive.", "Its gap is called direct or indirect in the zone of the magnetic cell, which is twice as large as the crystal's primitive cell and folds its bands. r²SCAN puts the filled 5f levels of plutonium too high and the empty ones too low, so the real gap may be much wider than r²SCAN's, as it was by 1.5 to 2 eV in our tests of three dioxides.", "r²SCAN can choose the wrong magnetic order, or give one to a crystal that really has none."], "caution": "Some of these results are doubtful; see the notes after them.", "values": {"formation_energy_eV_per_atom": -2.844, "energy_above_hull_meV_per_atom": 121, "cohesive_energy_eV_per_atom": 5.72, "band_gap_eV": 0.42, "gap_is_direct": true, "least_direct_gap_eV": 0.42, "density_g_per_cm3": 7.26, "volume_Å3_per_atom": 16.89, "magnetic_order": "antiferromagnetic", "kind_of_order_is_decided_in_this_method": false, "net_moment_μB_per_formula_unit": 0.0, "formation_energy_with_spin_orbit_eV_per_atom": -2.934, "band_gap_with_spin_orbit_eV": 0.41, "dimensions_of_bonding": 3, "is_polar": false, "nearest_neighbours_Å": {"Pu–O": 1.84, "Sr–O": 2.57}, "neighbours": {"Sr": "8 O (2 at 2.57, 2 at 2.59 and 4 at 2.64 Å) [SrO₈ cube; 4 more O at 3.37 Å]", "Pu1": "6 O (2 at 1.95, 2 at 2.13 and 2 at 2.39 Å) [PuO₆ octahedron, uneven bonds, angles 85 to 95°]", "Pu2": "6 O (2 at 1.84, 2 at 2.12 and 2 at 2.29 Å, the nearest two 180° apart) [PuO₆ octahedron, uneven bonds, angles 83 to 97°]", "O1 and O2": "2 Pu at 2.12 to 2.13 Å (155 to 156° apart) and 1 Sr at 2.57 to 2.59 Å", "O3": "2 Pu at 1.95 and 2.29 Å (158° apart) and 1 Sr at 2.64 Å", "O4": "2 Pu at 1.84 and 2.39 Å (157° apart)"}, "shortest_distances_of_other_pairs_Å": {"Sr–Pu": 3.57}, "lowest_mixture_of_other_formulas": [{"formula": "PuO2", "space_group": "Fm-3m", "share_of_atoms": 0.529, "formation_energy_eV_per_atom": -3.581, "structure_is_from": "the Materials Project"}, {"formula": "SrPuO4", "space_group": "Pbcm", "share_of_atoms": 0.353, "formation_energy_eV_per_atom": -3.02, "structure_is_by_analogy": true}, {"formula": "O2", "space_group": "C2/m", "share_of_atoms": 0.118, "formation_energy_eV_per_atom": -0.028, "structure_is_from": "the Materials Project"}], "energy_above_that_mixture_meV_per_atom": 121}, "structure": {"cell": {"a": 11.615, "b": 8.303, "c": 8.3, "beta": 134.15}, "sites": [["Sr", "2a", 0, 0, 0], ["Pu", "4e", 0.25, 0.25, 0], ["Pu", "4f", 0.25, 0.25, 0.5], ["O", "4i", 0.2326, 0, 0.4333], ["O", "4i", 0.2442, 0, 0.0496], ["O", "8j", 0.0196, 0.2459, 0.8189], ["O", "8j", 0.2178, 0.2121, 0.6847]], "relaxed_in": "r²SCAN", "before_relaxation": {"source": "a calculated one from the Alexandria database", "space_group": "I4/mmm", "cell": {"a": 8.346, "c": 8.306}, "sites": [["Sr", "2a", 0, 0, 0], ["Pu", "8f", 0.25, 0.25, 0.25], ["O", "8h", 0.2611, 0.2611, 0], ["O", "16n", 0, 0.2404, 0.2211]]}}, "notes_on_the_results": {"notes": ["The crystal's relaxation began in space group I4/mmm with 17 atoms in the primitive cell, and didn't keep that symmetry.", "Through its 8 O, Sr shares edges with 8 Pu. Through its 6 O, each Pu shares edges with 2 Sr, and corners with 6 Pu (Pu–O–Pu 155 to 158°).", "The formation energy is relative to fcc Sr (ferromagnetic in r²SCAN, unlike the real metal; the moments lower that metal by about 8 meV per Sr atom), distorted δ-Pu (not its usual form, antiferromagnetic in r²SCAN, unlike the real metal) and O₂ molecules.", "Against the structure on which the magnetic orders were first compared, the lowest one's relaxation strains the crystal by up to 1.4% and shifts atoms by up to 0.28 Å.", "Spin–orbit coupling changes the gap by at most a third, and on average narrows the direct gaps by under a third of the least one, so the bands are taken not to be inverted by it. Its band edges weren't searched for again with spin–orbit coupling, so its gap with that may be too wide.", "Its orders lie further apart than couplings of spins could put them, mostly by their fillings of the 5f orbitals, so the order is in doubt."]}, "run_times": {"relaxation_and_ground_state": ["The learned potential PET-OMat, first guess at the structure, which DFT may not use (17 atoms): 7 s on 4 vCPUs (AMD EPYC).", "r²SCAN single point, 6 runs (17 atoms): from 19 s (4×4×4 k-mesh, light settings) to 73 s (4×4×4 k-mesh, spin-polarised, light settings) on 4 vCPUs (Intel Xeon), summing to 5.6 min.", "r²SCAN single point, 32 runs (spin-polarised): from 33 s (34 atoms, 32 k-points, light settings) to 11 min (17 atoms, 360 k-points) on 16 vCPUs, summing to 98 min.", "r²SCAN relaxation, 5 runs (spin-polarised): from 2.9 min (17 atoms, 192 k-points, 8 steps) to 72 min (34 atoms, 32 k-points, 14 steps) on 16 vCPUs (Intel Xeon), summing to 2.0 h.", "r²SCAN relaxation, with its SCF unconverged (34 atoms, 32 k-points, spin-polarised): 9.2 min on 16 vCPUs (Intel Xeon).", "r²SCAN single point with band energies, 3 runs (34 atoms, spin-polarised): from 7.2 min (30 k-points, bands at 15 k-points) to 18 min (75 k-points, bands at 89 k-points) on 16 vCPUs (Intel Xeon), summing to 35 min.", "r²SCAN+SOC single point with band energies (34 atoms, 30 k-points, bands at 15 k-points): 46 min on 16 vCPUs (Intel Xeon).", "Together these used 82 vCPU-hours."]}}